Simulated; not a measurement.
{"formula": "CeCo9Ge4", "space_group": "I4/mcm", "property": "magnetocrystalline anisotropy and orbital moments", "method": {"name": "r²SCAN with spin–orbit coupling, in the projected form, by second variation, summed by tetrahedra, without the spins' canting", "program": "dft", "known_error": "On 20 ferromagnetic metals in our tests, given their measured structures and orders, it had the measured easy direction for 16 and the anisotropy constant within a factor of two for 10, but another order can reverse its sign. r²SCAN has no unique form for spins that can tilt. On 60 random magnets with small cells, in the DFT code but with smearing, older PAW data and coarser k-meshes, the spin–orbit part in its multicollinear form, which we trust less, differed from the projected form's by a median of 21%, and had the other sign for 6."}, "notes": ["The anisotropy field is 2K/M, the magnetic hardness is √(K/μ₀M²), and the bound on the energy product is for a coercivity as large as that field.", "The anisotropy is for 0 K, and includes the dipolar energy. We haven't tested the orbital moments against measurements.", "An element's sites are numbered as they come in the structure.", "The remaining notes are on the crystal's structure and ground state.", "r²SCAN leaves the 4f electron of trivalent Ce at the Fermi level, which can make an insulator a metal. A partly filled 4f shell has several states in r²SCAN, and a calculation can end in one that is up to 0.1 eV per atom above the lowest. r²SCAN puts the magnetic metals Cr, Fe and Co too low in energy beside many of their compounds, so one that has been made can seem unstable, most of all where that element is among its competing phases.", "r²SCAN can give a metal moments that are too large, or that the real one lacks, and can choose the wrong order."], "caution": "The crystal's structure or ground state is in some doubt; see the notes after the results.", "values": {"anisotropy_constant_MJ_per_m3": 0.85, "anisotropy_energy_meV_per_magnetic_atom": 0.098, "easy_axis": "c", "direction_is_clear_of_the_k_point_error": true, "anisotropy_field_T": 2.6, "magnetic_hardness_parameter": 1.27, "bound_on_the_energy_product_kJ_per_m3": 132, "spin_magnetisation_T": 0.82, "orbital_moments_μB": {"spins along c": {"Ce": -0.308, "Co1": 0.077, "Co2": 0.068, "Co3": 0.059}, "spins along a": {"Ce": -0.361, "Co1": 0.079, "Co2": 0.072, "Co3": 0.056}}}, "structure": {"cell": {"a": 7.881, "c": 11.913}, "sites": [["Ce", "4a", 0, 0, 0.25], ["Co", "4d", 0, 0.5, 0], ["Co", "16k", 0.0623, 0.1978, 0], ["Co", "16l", 0.1188, 0.6188, 0.3243], ["Ge", "16l", 0.1756, 0.6756, 0.129]], "relaxed_in": "r²SCAN", "starting_structure": "a calculated one from the Materials Project"}, "ground_state": {"method": "r²SCAN", "program": "dft", "energy_above_hull_meV_per_atom": 31, "magnetic_order": "ferromagnetic", "kind_of_order_is_decided_in_this_method": false}, "notes_on_the_results": {"notes": ["Spin–orbit coupling is added to the collinear state by second variation. In r²SCAN the spin moments within atomic spheres are Ce −0.67, Co1 1.88, Co2 1.87, Co3 1.30 μB. The magnetic atoms are taken to be those of Ce, Co1, Co2 and Co3.", "The easy axis is c. Spins at right angles to it, along a, cost 0.098 meV per magnetic atom more, so K = 0.85 MJ/m³, to within about 0.39 from the k-points and how they are summed.", "In meV per magnetic atom, the energy along a less that along c is made of +0.198 from spin–orbit coupling in second variation with smearing, −0.090 from removing the smearing and −0.010 from the dipolar fields between the atoms (without a sample's shape). Half the change in each element's spin–orbit energy is Ce +0.185, Co +0.032, Ge +0.001. That splits what two elements cause together equally between them, and would add up to the first part if second order were exact.", "Orbital moments are means over a site's atoms, projected on orthogonalised (Löwdin) atomic orbitals, in second variation, and positive where parallel to the atom's spin.", "The dipolar part is summed over the spin density of the run without spin–orbit coupling. It leaves out each atom's field on itself, taking an atom to be all the points that lie nearest to it.", "In its projected form, r²SCAN sees the spin density only along the direction that is being tested, so a tilt of the spins away from that direction has no exchange field. Symmetry lets the spins cant when they lie along some of these directions. The projected form leaves out the energy of that canting, which can exceed the whole anisotropy, and reverse its sign.", "By the DFT code's own check, the state without spin–orbit coupling may be unstable. No lower one was sought, and it could have another anisotropy.", "The finest k-mesh has 3,375 points. The directions' energies are summed on it by tetrahedra, which have no smearing but converge more slowly with the k-mesh. The density, the spin and orbital moments and the elements' shares have a Gaussian smearing of 0.1 eV. The PAW data and the cutoff, of 561 eV, are the defaults of the DFT code.", "The remaining notes are on the crystal's structure and ground state.", "The magnetic order is undecided, since the lowest states are too close to rank with confidence."]}, "run_times": {"this_property": ["r²SCAN single point (28 atoms, 5×5×5 k-mesh, spin-polarised): 44 s on 8 vCPUs (Intel Xeon).", "NumPy and SciPy, dipolar sum over the spin density: 19 s on 8 vCPUs (Intel Xeon).", "r²SCAN single point with force-theorem magnetic anisotropy, continued from the converged state, 2 runs (28 atoms, 5×5×5 k-mesh, spin-polarised): 7.4 min (10×10×10 k-mesh for the non-self-consistent bands) and 20 min (15×15×15 k-mesh for the non-self-consistent bands) on 8 vCPUs (Intel Xeon).", "Together these used 3.7 vCPU-hours."]}}